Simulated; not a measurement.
{"formula": "ZrRu6Ga5", "space_group": "Cmmm", "property": "plasma frequency and Fermi velocity", "method": {"name": "r²SCAN", "program": "The DFT code and BoltzTraP2 26.3.1", "known_error": "In our tests on 28 metals, its plasma frequencies missed the measured ones by 13% in the median and were mostly too high, most of all in the magnets Fe and FeSn, at 1.7 and 2.6 times the measured."}, "notes": ["BoltzTraP2 interpolated the bands from 3702 irreducible k-points. The sums over the Fermi surface are at 300 K, without spin–orbit coupling. The plasma frequency is Drude's, unscreened. All electrons are taken to have one mean free path λ, which isn't calculated. Correlations that make electrons heavier are left out.", "These are the figures of the magnetic order that is given, and can change much with that order."], "caution": "The crystal's structure or ground state is in some doubt; see the notes after the results.", "values": {"plasma_frequency_eV": 4.34, "rms_fermi_velocity_1e5_m_per_s": 3.55, "resistivity_times_mean_free_path_1e-16_ohm_m2": 10.8, "lowest_plasma_frequency_eV": 3.84, "highest_plasma_frequency_eV": 4.65, "resistivity_times_mean_free_path_along_best_axis_1e-16_ohm_m2": 9.7, "resistivity_times_mean_free_path_along_worst_axis_1e-16_ohm_m2": 13.3, "spin_polarisation_of_current_percent": 1}, "structure": {"cell": {"a": 4.316, "b": 12.871, "c": 6.094}, "sites": [["Zr", "2a", 0, 0, 0], ["Ru", "4l", 0, 0.5, 0.2656], ["Ru", "8n", 0, 0.1737, 0.2544], ["Ga", "2d", 0, 0, 0.5], ["Ga", "4i", 0, 0.338, 0], ["Ga", "4j", 0, 0.3353, 0.5]], "relaxed_in": "r²SCAN", "starting_structure": "a calculated one from the Alexandria database"}, "ground_state": {"method": "r²SCAN", "program": "dft", "energy_above_hull_meV_per_atom": 0, "magnetic_order": "ferromagnetic", "kind_of_order_is_decided_in_this_method": false}, "notes_on_the_results": {"notes": ["The plasma frequency is 4.65 eV along a, 4.49 along c and 3.84 along b, with a root mean square of 4.34.", "The resistivity times λ is 9.70 × 10⁻¹⁶ Ω m² along a, 10.1 along c and 13.3 along b, with a harmonic mean of 10.8.", "The mean plasma frequency is 3.08 eV for the majority spin and 3.06 eV for the minority spin, which add in squares. In these sums the two spins have 0.39 and 0.41 states per eV and atom, with root-mean-square velocities of 3.60 and 3.51 × 10⁵ m/s. With one relaxation time, the current's spin polarisation is 1%, in favour of the majority spin.", "The remaining notes are on the crystal's structure and ground state.", "The magnetic order is undecided, since the lowest states are too close to rank with confidence. DFT often gives a metal weak moments that the real one lacks, so this one's may not be real."]}, "run_times": {"this_property": ["r²SCAN single point with band energies, 16 runs (12 atoms, 540 k-points, spin-polarised): from 36 s (bands at 216 k-points) to 68 s (bands at 320 k-points) on 16 vCPUs (AMD EPYC), summing to 13 min.", "BoltzTraP2, band interpolation and Boltzmann transport, 4 runs (12 atoms, 18 bands): from 7 s (88 irreducible k-points) to 15 s (1,368 irreducible k-points) on 4 vCPUs (AMD EPYC), summing to 37 s.", "BoltzTraP2, band interpolation and Boltzmann transport (12 atoms, 18 bands, 3,702 irreducible k-points): 60 s on 32 vCPUs (AMD EPYC).", "Together these used 4.1 vCPU-hours."]}}